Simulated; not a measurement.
{"formula": "ZnInGaO4", "crystal": "ordered InGaZnO4", "space_group": "R3m", "property": "how much a point defect lowers the lattice thermal conductivity", "of": {"defect": "Ta on Ga's site", "site": "3a (0, 0, 0.4313)", "charge": 2, "unpaired_electrons": 0, "guest's_distance_from_that_site_in_r²SCAN_Å": 0.0, "masses_amu": {"Ta": 180.9, "Ga": 69.7}, "1e20_per_cm3_as_percent_of_the_atoms": 0.12}, "series": ["Defects on Ga's site in ordered InGaZnO4, at a charge of +2, as scatterers of heat", "Ta on Ga's site in ordered InGaZnO4, at each charge, as a scatterer of heat", "Ta on Ga's site in different crystals, at a charge of +2, as a scatterer of heat"], "method": {"programs": "VASP 6.6.1 for the forces, phono3py 4.13 for three-phonon scattering and the Boltzmann equation, FourPhonon 1.3 for four-phonon scattering, and our own scripts for the sum over the three lowest branches, isotope scattering (by Tamura's formula), relaxations, force constants and T-matrix", "steps": ["The defect's spin and starting structure were taken from a separate search of ours in VASP, among several structures. By that search's energies in r²SCAN, set against HSE06's band edges, this is its stable charge for Fermi levels from 0 to 2.92 eV above the valence-band top, in a gap of 3.03 eV.", "It was relaxed in r²SCAN in supercells of 63 and 175 sites, and from r²SCAN's structure in HSE06 and in PBEsol in 63, each at that method's own lattice constants, in a uniform background charge. Its distances and stretching constants are given for the large supercell in r²SCAN, and for the small one in the other two.", "In each of those, force constants were calculated for the guest and its first neighbours, and for any far-moved or spin-bearing atoms and their neighbours, by moves of ±0.02 Å, with symmetry used for equivalent atoms. In r²SCAN's small supercell that was done for the nearest 15 atoms, out to about the second neighbours, and every method takes the outer ones' part from there. HSE06 and PBEsol take the change from the small supercell to the large one from r²SCAN. Further out, to about 9 Å, the change in the force constants comes from the defect's strain and the pure crystal's third-order constants.", "Each phonon's rate of scattering is the T-matrix's, which holds to all orders for one defect in an endless crystal (after Mingo and others, 2010). It's averaged over the defect's orientations, multiplied by the concentration, and added to the phonon's other rates. A rate that is given for a frequency is a weighted mean over the phonons within about 12% of it, each scaled to it as the fourth power (or within about 20% and as the square, for the pure crystal's). So near a sharp resonance it can be far from the rate at that very frequency. Mass and bonds interfere, so their separate parts don't add up to the whole. A resonance here is a frequency at which one scattering channel's phase shift rises through an odd multiple of π/2, where that channel scatters as strongly as it can. It may be sharp or very broad, and is counted only if the shift goes on by at least 0.1π before it falls back. The shifts are found with the crystal's spectrum smoothed over about 0.2% of its highest frequency, so a resonance that needs a sharper feature of that spectrum, such as a flat band's edge, isn't counted. In 200 tests on coarser grids of frequencies and wavevectors, 96% gave the same result within 3%. In the others the lowest resonance moved by up to 60%, or was found on only one grid.", "The pure crystal was relaxed in each method, at 0 K and with no thermal expansion. HSE06's was relaxed in r²SCAN with the hybrid's change in the forces and stress added, as found in a supercell of 63 atoms.", "Its harmonic force constants come from moving each atom by ±0.02 Å, in r²SCAN in a supercell of 224 atoms. HSE06's and PBEsol's are those, plus the method's own difference from r²SCAN in 63 atoms. Each supercell has one k-point, away from Γ, and a cutoff of 420 eV. The dipoles' long-range part has VASP's Born charges in PBEsol, and the electronic permittivity in r²SCAN from our DFT code. It's multiplied by 1.07 in HSE06 and 0.89 in PBEsol, as fitted to their distant force constants.", "Its third- and fourth-order constants were fitted to the forces in small, randomly shaken supercells, in r²SCAN and in PBEsol. HSE06 has no fit of its own. It takes r²SCAN's, with the third order multiplied by 0.97, the ratio of the two methods' cubic forces in one shaken supercell.", "The conductivity is the lattice's alone, with three-phonon, four-phonon and natural isotope scattering, and is a mean over directions unless one is named. Relaxation times were summed over a mesh of 4,761 wavevectors, except in the three lowest branches, which our own script summed over 6,000 distinct ones that crowd towards Γ. There the three- and four-phonon rates are interpolated, with the three-phonon ones near Γ calculated on meshes two and four times as fine. For longer waves than were calculated, both are taken to fall as the square of the frequency. What the full solution of the Boltzmann equation adds to the relaxation times' result was taken from a mesh of 729 wavevectors, and the tunnelling between branches was added."], "known_error": "This method missed our pass mark against measurements at 300 K. For 11 impurities that give few free carriers, r²SCAN's added thermal resistivity is typically off by a factor of 1.6, either way, where the mark was 1.5. The worst three are off by 2.5 to 3, and the conductivity itself typically by 22%. Of 21 pairs of their samples that differ clearly, 15 are in the right order. A twelfth impurity gave no result. No oxide is in that check. It's much worse for dopants that give free carriers. For five in Si, 3C-SiC and GaN, the measured added resistivity is typically four times r²SCAN's, and can be far more, probably because the carriers' own scattering is left out. So these values aren't those of a crystal with that many free carriers. The change in the force constants is cut off beyond the nearest atoms, in every method alike. Against r²SCAN's own forces for a frozen sound wave, on ten dopants, that put the bonds' part of the scattering off by about 10% in the middle of the acoustic band, and by a typical factor of 1.5 (2.7 at worst) at the lowest frequencies tested, either way. Against published calculations of 12 defects, r²SCAN's added resistivity is within 40% for nine. For three shallow dopants it's about two to four times smaller than theirs, which we haven't explained."}, "results": {"r²SCAN": {"mean_conductivity_at_300_K_without_free_carriers_W_per_m_K": {"pure": 24.6, "1e17 per cm³": 24.6, "1e18 per cm³": 24.6, "1e19 per cm³": 24.0, "1e20 per cm³": 20.0, "1e21 per cm³": 11.4}, "defects_per_cm3_that_lower_it_by": {"a tenth": 4.3e+19, "half": 7.7e+20}, "with_1e20_defects_per_cm3": {"fall_at_300_K_percent": 19, "added_thermal_resistivity_at_300_K_m_K_per_kW": 9.3, "conductivity_at_300_K_with_part_of_the_scattering_W_per_m_K": {"the change of mass alone": 21.6, "the change of the bonds alone": 22.4}, "other_conductivities_W_per_m_K": {"across c, at 300 K": {"pure": 27.8, "with_defects": 22.1}, "along c, at 300 K": {"pure": 18.2, "with_defects": 15.9}, "at 200 K": {"pure": 43.5, "with_defects": 31.8}, "at 400 K": {"pure": 17.2, "with_defects": 14.8}, "at 600 K": {"pure": 10.6, "with_defects": 9.62}, "with boundaries that limit free paths to 20 nm, at 300 K": {"pure": 5.76, "with_defects": 4.89}, "with boundaries that limit free paths to 100 nm, at 300 K": {"pure": 10.4, "with_defects": 8.2}, "with boundaries that limit free paths to 1000 nm, at 300 K": {"pure": 17.0, "with_defects": 13.1}}, "below_which_half_of_the_heat_is_carried_by_relaxation_times_at_300_K": {"frequency_THz": {"pure": 1.7}, "free_path_nm": {"pure": 180}}, "mean_scattering_rates_of_phonons_at_300_K_per_ns": {"0.5 THz": {"by_the_defects": 0.027, "by_their_mass_alone": 0.016, "by_their_bonds_alone": 0.0099, "in_the_pure_crystal": 1.8}, "1 THz": {"by_the_defects": 0.51, "by_their_mass_alone": 0.28, "by_their_bonds_alone": 0.15, "in_the_pure_crystal": 8.0}, "1.5 THz": {"by_the_defects": 3.7, "by_their_mass_alone": 1.9, "by_their_bonds_alone": 0.79, "in_the_pure_crystal": 21}, "2 THz": {"by_the_defects": 16, "by_their_mass_alone": 6.6, "by_their_bonds_alone": 2.6, "in_the_pure_crystal": 37}, "3 THz": {"by_the_defects": 58, "by_their_mass_alone": 15, "by_their_bonds_alone": 47, "in_the_pure_crystal": 130}, "4 THz": {"by_the_defects": 56, "by_their_mass_alone": 43, "by_their_bonds_alone": 54, "in_the_pure_crystal": 170}}}, "lowest_resonance": {"frequency_THz": 3.0}, "the_guest's_neighbours": [{"to": "3 O", "distance_Å": 1.9, "stretching_constant_eV_per_Å2": 20.5}, {"to": "2 O", "distance_Å": 1.98, "stretching_constant_eV_per_Å2": 9.8}], "Ga's_neighbours_in_the_pure_crystal": [{"to": "3 O", "distance_Å": 1.92, "stretching_constant_eV_per_Å2": 7.7}, {"to": "1 O", "distance_Å": 1.95, "stretching_constant_eV_per_Å2": 5.6}, {"to": "1 O", "distance_Å": 1.97, "stretching_constant_eV_per_Å2": 5.3}], "principal_stiffnesses_against_moving_that_atom_alone_eV_per_Å2": {"Ta": [31.6, 45.4, 45.4], "Ga in the pure crystal": [17.6, 20.7, 20.7]}}, "HSE06": {"mean_conductivity_at_300_K_without_free_carriers_W_per_m_K": {"pure": 25.5, "1e17 per cm³": 25.5, "1e18 per cm³": 25.4, "1e19 per cm³": 24.8, "1e20 per cm³": 20.8, "1e21 per cm³": 11.9}, "defects_per_cm3_that_lower_it_by": {"a tenth": 4.4e+19, "half": 8e+20}, "with_1e20_defects_per_cm3": {"fall_at_300_K_percent": 18, "added_thermal_resistivity_at_300_K_m_K_per_kW": 8.8, "conductivity_at_300_K_with_part_of_the_scattering_W_per_m_K": {"the change of mass alone": 22.2, "the change of the bonds alone": 23.3}, "other_conductivities_W_per_m_K": {"across c, at 300 K": {"pure": 28.7, "with_defects": 22.9}, "along c, at 300 K": {"pure": 19.1, "with_defects": 16.7}, "at 200 K": {"pure": 44.8, "with_defects": 32.9}, "at 400 K": {"pure": 17.8, "with_defects": 15.3}, "at 600 K": {"pure": 11.0, "with_defects": 9.98}, "with boundaries that limit free paths to 20 nm, at 300 K": {"pure": 5.88, "with_defects": 4.99}, "with boundaries that limit free paths to 100 nm, at 300 K": {"pure": 10.7, "with_defects": 8.44}, "with boundaries that limit free paths to 1000 nm, at 300 K": {"pure": 17.4, "with_defects": 13.5}}, "below_which_half_of_the_heat_is_carried_by_relaxation_times_at_300_K": {"frequency_THz": {"pure": 1.7}, "free_path_nm": {"pure": 180}}, "mean_scattering_rates_of_phonons_at_300_K_per_ns": {"0.5 THz": {"by_the_defects": 0.026, "by_their_mass_alone": 0.015, "by_their_bonds_alone": 0.01, "in_the_pure_crystal": 1.7}, "1 THz": {"by_the_defects": 0.47, "by_their_mass_alone": 0.26, "by_their_bonds_alone": 0.15, "in_the_pure_crystal": 8.2}, "1.5 THz": {"by_the_defects": 3.2, "by_their_mass_alone": 1.8, "by_their_bonds_alone": 0.73, "in_the_pure_crystal": 20}, "2 THz": {"by_the_defects": 13, "by_their_mass_alone": 6.1, "by_their_bonds_alone": 2.3, "in_the_pure_crystal": 35}, "3 THz": {"by_the_defects": 50, "by_their_mass_alone": 13, "by_their_bonds_alone": 40, "in_the_pure_crystal": 120}, "4 THz": {"by_the_defects": 58, "by_their_mass_alone": 45, "by_their_bonds_alone": 49, "in_the_pure_crystal": 170}}}, "lowest_resonance": {"frequency_THz": 3.1}, "the_guest's_neighbours": [{"to": "3 O", "distance_Å": 1.89, "stretching_constant_eV_per_Å2": 21.3}, {"to": "2 O", "distance_Å": 1.97, "stretching_constant_eV_per_Å2": 9.7}], "Ga's_neighbours_in_the_pure_crystal": [{"to": "3 O", "distance_Å": 1.91, "stretching_constant_eV_per_Å2": 7.0}, {"to": "2 O", "distance_Å": 1.96, "stretching_constant_eV_per_Å2": 4.8}], "principal_stiffnesses_against_moving_that_atom_alone_eV_per_Å2": {"Ta": [32.4, 47.1, 47.1], "Ga in the pure crystal": [17.0, 20.2, 20.2]}}, "PBEsol": {"mean_conductivity_at_300_K_without_free_carriers_W_per_m_K": {"pure": 23.3, "1e17 per cm³": 23.3, "1e18 per cm³": 23.3, "1e19 per cm³": 22.7, "1e20 per cm³": 19.1, "1e21 per cm³": 10.9}, "defects_per_cm3_that_lower_it_by": {"a tenth": 4.5e+19, "half": 8.1e+20}, "with_1e20_defects_per_cm3": {"fall_at_300_K_percent": 18, "added_thermal_resistivity_at_300_K_m_K_per_kW": 9.5, "conductivity_at_300_K_with_part_of_the_scattering_W_per_m_K": {"the change of mass alone": 20.5, "the change of the bonds alone": 21.3}, "other_conductivities_W_per_m_K": {"across c, at 300 K": {"pure": 26.2, "with_defects": 21.0}, "along c, at 300 K": {"pure": 17.5, "with_defects": 15.2}, "at 200 K": {"pure": 41.0, "with_defects": 30.3}, "at 400 K": {"pure": 16.3, "with_defects": 14.1}, "at 600 K": {"pure": 10.2, "with_defects": 9.26}, "with boundaries that limit free paths to 20 nm, at 300 K": {"pure": 5.48, "with_defects": 4.66}, "with boundaries that limit free paths to 100 nm, at 300 K": {"pure": 9.81, "with_defects": 7.81}, "with boundaries that limit free paths to 1000 nm, at 300 K": {"pure": 16.0, "with_defects": 12.5}}, "below_which_half_of_the_heat_is_carried_by_relaxation_times_at_300_K": {"frequency_THz": {"pure": 1.6}, "free_path_nm": {"pure": 190}}, "mean_scattering_rates_of_phonons_at_300_K_per_ns": {"0.5 THz": {"by_the_defects": 0.031, "by_their_mass_alone": 0.017, "by_their_bonds_alone": 0.012, "in_the_pure_crystal": 1.9}, "1 THz": {"by_the_defects": 0.57, "by_their_mass_alone": 0.31, "by_their_bonds_alone": 0.17, "in_the_pure_crystal": 8.4}, "1.5 THz": {"by_the_defects": 4.0, "by_their_mass_alone": 2.1, "by_their_bonds_alone": 0.88, "in_the_pure_crystal": 22}, "2 THz": {"by_the_defects": 19, "by_their_mass_alone": 7.6, "by_their_bonds_alone": 3.1, "in_the_pure_crystal": 40}, "3 THz": {"by_their_mass_alone": 21, "in_the_pure_crystal": 120}, "4 THz": {"by_the_defects": 56, "by_their_mass_alone": 38, "by_their_bonds_alone": 60, "in_the_pure_crystal": 190}}}, "lowest_resonance": {"frequency_THz": 2.9}, "the_guest's_neighbours": [{"to": "3 O", "distance_Å": 1.89, "stretching_constant_eV_per_Å2": 20.7}, {"to": "2 O", "distance_Å": 1.98, "stretching_constant_eV_per_Å2": 9.4}], "Ga's_neighbours_in_the_pure_crystal": [{"to": "3 O", "distance_Å": 1.91, "stretching_constant_eV_per_Å2": 6.9}, {"to": "1 O", "distance_Å": 1.96, "stretching_constant_eV_per_Å2": 5.1}, {"to": "1 O", "distance_Å": 1.97, "stretching_constant_eV_per_Å2": 4.8}], "principal_stiffnesses_against_moving_that_atom_alone_eV_per_Å2": {"Ta": [30.1, 44.2, 44.2], "Ga in the pure crystal": [16.3, 19.0, 19.0]}}}, "structure": {"host": {"cell_in_Å": {"r²SCAN": {"a": 3.317, "c": 25.809}, "HSE06": {"a": 3.313, "c": 25.837}, "PBEsol": {"a": 3.317, "c": 25.791}}, "sites_in_r²SCAN": [["Zn", "3a", 0.0, 0.0, -0.0004], ["In", "3a", 0.0, 0.0, 0.2153], ["Ga", "3a", 0.0, 0.0, 0.4313], ["O", "3a", 0.0, 0.0, 0.0973], ["O", "3a", 0.0, 0.0, 0.3548], ["O", "3a", 0.0, 0.0, 0.507], ["O", "3a", 0.0, 0.0, 0.9232]], "starting_structure": "a calculated one from the Materials Project"}, "the_guest's_place_in_r²SCAN_as_fractions_of_the_cell": [0.0, 0.0, 0.431], "nearby_atoms_in_r²SCAN_in_Å_from_the_guest_with_x_along_a_and_y_in_the_plane_of_a_and_b": [["Ta", 0.0, 0.0, 0.0], ["O", -1.64, 0.95, 0.01], ["O", 0.0, -1.9, 0.01], ["O", 1.64, 0.95, 0.01], ["O", 0.0, 0.0, 1.98], ["O", 0.0, 0.0, -1.99], ["Zn", -1.73, 1.0, -2.62], ["Zn", 0.0, -2.0, -2.62], ["Zn", 1.73, 1.0, -2.62], ["Ga", 1.72, -2.93, 0.02], ["Ga", 1.68, 2.95, 0.02], ["Ga", -1.68, 2.95, 0.02], ["Ga", 3.39, -0.02, 0.02], ["Ga", -3.39, -0.02, 0.02], ["Ga", -1.72, -2.93, 0.02]]}, "notes": {"on all the methods": ["These values are for this defect alone, spread at random, with no clusters or precipitates. The higher concentrations may be far more than the crystal can dissolve.", "A charged defect comes with free carriers or with other defects that balance its charge, and their own scattering is left out, as is any heat that carriers conduct. For a shallow dopant, the free carriers can scatter more than the dopant does.", "The charge's pull on the ions is included only within the supercell. In 16 tests in r²SCAN, carrying it on to 11 Å by Coulomb's law typically raised the added resistivity by about 10% (from −4 to +21%), so it's probably a little low here, unless other charges screen that pull. The rates at the lowest frequencies typically rose by half, and at most nearly threefold, while some others fell. In 56 more tests it moved the lowest resonance by over 10% in about a tenth, and at most by a factor of two.", "In r²SCAN the defect has less symmetry in the small supercell than in the large one. So where HSE06 and PBEsol split neighbours or stiffnesses that are alike in r²SCAN, that's probably their small supercell's doing.", "Spin–orbit coupling is left out.", "In r²SCAN, the added resistivity at 1e20 per cm³ changes by 0.11% without the finest mesh of wavevectors, by relaxation times, and by 2.5% if the second neighbours' own force constants come from the strain alone.", "The real material's atoms are disordered, which scatters phonons strongly. This ordered model conducts much better, so a defect lowers its conductivity by a larger share.", "The pure crystal's own force constants and scattering rates were calculated once beforehand, in 1,491 core-hours, which the runs below leave out.", "VASP prints its BRMIX warning once in a charged cell's first, rough run, since that starts from neutral atoms' density. That one is harmless."]}, "run_times": ["r²SCAN relaxation in VASP (63 atoms): 834 s on 16 vCPUs (AMD EPYC).", "r²SCAN force constants in VASP, 2 runs (63 atoms): 2,321 to 4,812 s each on 16 vCPUs (Intel Xeon).", "the change in the force constants, and the supercell's stability, 4 runs: 2 s each on 4 vCPUs (AMD EPYC, Intel Xeon).", "r²SCAN relaxation in VASP, 2 runs (175 atoms): 900 to 2,692 s each on 32 vCPUs (AMD EPYC).", "r²SCAN force constants in VASP, 4 runs (175 atoms): 2,188 to 4,150 s each on 32 vCPUs (AMD EPYC, Intel Xeon).", "the T-matrix, and the Boltzmann equation in phono3py, 3 runs: 201 to 335 s each on 16 vCPUs (Intel Xeon).", "the scattering's phase shifts, for any resonances, 3 runs: 75 to 93 s each on 16 vCPUs (Intel Xeon).", "HSE06 relaxation in VASP (63 atoms): 807 s on 16 vCPUs (AMD EPYC).", "HSE06 force constants in VASP, 5 runs (63 atoms): 1,518 to 2,639 s each on 16 vCPUs (AMD EPYC, Intel Xeon).", "PBEsol relaxation in VASP (63 atoms): 183 s on 16 vCPUs (AMD EPYC).", "PBEsol force constants in VASP (63 atoms): 1,736 s on 16 vCPUs (AMD EPYC)."]}